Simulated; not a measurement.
{"formula": "NiTeO4", "space_group": "P2_1/c", "property": "magnetic ground state among collinear orders", "method": {"name": "r²SCAN+U (U = 2.4 eV on Ni)", "program": "dft", "known_error": "On oxides and halides with a U in our tests, it told rightly whether a magnet has a net moment or is an antiferromagnet in 158 of 184, missed measured ordered moments by 0.3 μB on average, and gave an order to 10 of 11 that really have none. Its competing phases and elements may have used one too. Put on one zero, their energies agreed within 0.13 meV per atom in nine of ten, but about one magnetic run in fifty ended in another state."}, "notes": ["The moments are spins alone, and a site's is that within a sphere whose radius is about 0.4 of its atom's shortest bond.", "The values with spin–orbit coupling rest on a further run, with no atom moved and the spins started along c. All the others leave it out.", "In our tests on oxides of divalent Mn or Ni, the gap in r²SCAN with a U was mostly too narrow, by up to 1.8 eV."], "caution": "Some of these results are doubtful; see the notes after them.", "structure": {"cell": {"a": 5.547, "b": 4.662, "c": 5.568, "beta": 113.33}, "sites": [["Ni", "2a", 0, 0, 0], ["Te", "2d", 0.5, 0, 0.5], ["O", "4e", 0.1748, 0.1823, 0.3617], ["O", "4e", 0.3518, 0.7187, 0.6706]], "relaxed_in": "r²SCAN+U (U = 2.4 eV on Ni)", "starting_structure": "a calculated one from the Materials Project"}, "values": {"magnetic_order": "antiferromagnetic", "kind_of_order_is_decided_in_this_method": true, "net_moment_μB_per_formula_unit": 0.0, "site_moments_μB": {"Ni": [1.71, -1.71]}, "with_spin_orbit": {"sizes_of_spin_moments_μB": {"Ni": 1.71}}, "without_it_on_the_same_k_points": {"sizes_of_spin_moments_μB": {"Ni": 1.71}}, "list_of_orders": [{"order": "the ground state's order (spins opposed in all of the Ni–Ni pairs at 3.63 Å, none at 4.66 Å, all at 5.55 Å and none at 5.57 Å)", "energy_meV_per_magnetic_atom": -16.2}, {"order": "spins opposed in all of the Ni–Ni pairs at 3.63 Å, none at 4.66 Å, none at 5.55 Å and none at 5.57 Å", "energy_meV_per_magnetic_atom": -11.4}, {"order": "spins opposed in half of the Ni–Ni pairs at 3.63 Å, all at 4.66 Å, all at 5.55 Å and none at 5.57 Å", "energy_meV_per_magnetic_atom": -10.3}, {"order": "spins opposed in half of the Ni–Ni pairs at 3.63 Å, none at 4.66 Å, none at 5.55 Å and all at 5.57 Å", "energy_meV_per_magnetic_atom": -8.5}, {"order": "parallel spins", "energy_meV_per_magnetic_atom": 0}]}, "ground_state": {"method": "r²SCAN+U", "program": "dft", "energy_above_hull_meV_per_atom": 0}, "notes_on_the_results": {"notes": ["By their coarse meshes of k-points, the list's energies can be several meV off.", "Spins are opposed in all of the Ni–Ni pairs at 3.63 Å and in none at 4.66 Å. The spins form alternating (1 0 −2) layers, 2.8 Å apart.", "This is the lowest state found from 11 collinear starts. The list's distances and energies, per Ni, are from rougher runs with fewer k-points, on the structure relaxed from parallel spins. With the full k-points, and relaxed only where that promised a gain, this state lies 16.3 meV per Ni below parallel spins. Relaxing this order promised next to no gain, so its structure is the one to which the parallel start relaxed. The list leaves out further states, from −8.3 up."]}}